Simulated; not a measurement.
{"property": "core-level binding energies and their shifts (XPS)", "surface": "bare Ir(111)", "species": "HNMe2 (dimethylamine), adsorbed whole. Its N is bonded to 1 Ir of the surface.", "structure_from": "r²SCAN+rVV10 in our DFT code relaxed it, after a search with a learned potential. It's the lowest structure found in which the adsorbate stays whole, and its reactions, which may lead lower, weren't searched for. In that functional it lies at -1.73 eV from the clean slab and the free adsorbate.", "series": ["Core levels after adsorption of ammonia and the methylamines on bare Ir(111), changing the number of methyl groups", "Core levels after adsorption of the secondary amines on bare Ir(111), changing the alkyl groups", "Core levels after adsorption of HNMe2 on the close-packed faces of bare metals, changing the metal"], "slab": "The slab was cut from the bulk crystal, with 4 atomic layers. The lowest 2 are held at the bulk's places. Here its cell has 64 Ir, 2 C, N and 7 H in all, on 1.02 nm², which makes 0.98 of the added species per nm².", "definition": "A binding energy is the energy that takes one electron out of that atom's core shell, with the other electrons relaxed and the nuclei held, as in the main line of an X-ray photoelectron spectrum (XPS). It counts from the Fermi level. For a shift from a gas, the clean face's work function is added. A shift is this line less the other, so that a positive one is a higher binding energy. Its initial-state part is the change in the depth of the shell's Kohn–Sham level without a hole, and its final-state part is the rest, which is negative where the hole is better screened. Satellites, multiplets and vibrations are left out.", "method": "Plane-wave PAW DFT in VASP 6.6.1, in r²SCAN, RPBE and PBEsol, all on that one structure, with a cutoff of 450 eV, real-space projectors, Gaussian smearing of 0.15 eV, a shifted 3×3 mesh, and the Coulomb kernel cut off across the vacuum. The PAW files are Ir, C, N_GW and H. Each energy is the difference of two self-consistent total energies, with and without the hole (ΔSCF). The hole is spherical and has no spin, and the rest of the core is frozen. The runs have no spin. The electron goes to the Fermi level. Our own classical correction, for a charge and its mirror image with the calculated dipole, takes out the repulsion of the hole's periodic images. Charges are Bader's, from critic2, and count the hole's own. They're only a rough guide to a shift, since a hole makes its atom's basin swell, and the border between two atoms of one element moves easily. So a species' gain of Bader electrons overstates what the hole draws from the slab, most of all where its atom is bonded to the surface. A bond here is a distance within about 0.4 Å of the sum of two covalent radii.", "scale": "The calculation gives only differences, so each functional is made to match one measured line of each element, which no shift depends on: N 1s at 405.52 eV in NH3 gas (as given by Jana and Herbert, 2023); C 1s at 290.84 eV in CH4 gas (as given by Wang and Chong, 2025); Ir 4f7/2 at 60.8 eV from the Fermi level in iridium (as given by the X-Ray Data Booklet).", "known_errors": "Our lab check was on faces of metals, clean and with atoms or small molecules. r²SCAN missed 19 measured shifts of the substrate's own top atoms by 0.07 eV on average, or 20% of their mean size (RPBE by 0.06 eV and PBEsol by 0.06 eV), and by 0.1 at most, and had the right sign in 15 of the 15 of 0.2 eV or more. It missed 34 binding energies by 0.20 eV on average, or 0.05% (RPBE by 0.26 eV and PBEsol by 0.27 eV), and by 0.7 at most. In a change of those from one species or surface to another it missed by 0.29 eV, or 23% of the changes' mean size. That met our own marks. It had no case like this one, with such a species on this sort of substrate, so these values' errors may be larger. On the molecules by which we chose the PAW files, r²SCAN's shifts differed on average from those of all-electron PySCF, whose whole core relaxes, by 0.04 eV for N (1%; 8 molecules; 0.02 eV in the final-state part alone) and 0.05 eV for C (1%; 10 molecules; 0.03 eV in the final-state part alone). No all-electron calculation has tested the frozen core of Ir. In tests on Al, Cu or Ru, a line moved by 0.02 eV on average and 0.07 at most with the holes twice as far apart, at the same coverage (6 holes, in PBEsol); by 0.01 eV on average and 0.02 at most with a finer k-mesh (6 holes, in PBEsol); by 0.04 eV on average and 0.14 at most with a cutoff of 600 eV and exact projectors (6 holes, in r²SCAN). At the top of a tall species the holes' distance moved one by 0.11 eV. No thicker slab of a metal was tested. No shift of a surface species from a free molecule was checked against measurements, and such a one also has the error of the face's vacuum level. The lines are for this coverage, and include the field of the species in the other cells. In three PBEsol tests outside metals, a quarter of the coverage moved a line by 0.14 to 0.37 eV, or 14 to 27% of the species' change to the vacuum level. A line also depends on its structure: bonds 0.02 Å shorter moved one molecule's Hf 4f by 0.22 eV.", "substrate": {"about": "Its own lines are of a hole in a supercell of 64 atoms of the bulk crystal, at the slab's calculated lattice. The scales' crystals have lattices of their own, so even a pure metal's line can differ a little from the one that sets its scale.", "binding_energy_eV": {"Ir 4f7/2": {"r²SCAN": 60.81, "RPBE": 60.81, "PBEsol": 60.81}}, "clean_face's_work_function_eV": {"r²SCAN": 5.56, "RPBE": 5.35, "PBEsol": 5.64}, "work_function_with_the_species_in_r²SCAN_eV": 4.31}, "lines": [{"line": "N 1s", "atom": "N1", "which_is": "N in HNMe2, bonded to H and 2 C, and to Ir of the surface", "atoms_like_it_with_itself": 1, "bond_lengths_ang": {"H": [1.02], "C": [1.48, 1.48], "surface Ir": [2.18]}, "height_over_the_clean_face's_outermost_heavy_atom_ang": 2.3, "binding_energy_eV": {"r²SCAN": 399.91, "RPBE": 399.97, "PBEsol": 399.99}, "shifts": [{"from": "free HNMe2's N bonded to H and 2 C", "eV": {"r²SCAN": 0.62, "RPBE": 0.48, "PBEsol": 0.67}, "initial-state_part_in_r²SCAN_eV": 3.79, "final-state_part_in_r²SCAN_eV": -3.17}], "in_r²SCAN": {"bader_charge_without_and_with_the_hole_e": [-1.1, -1.18], "species'_gain_of_bader_electrons_with_the_hole": 0.46, "correction_for_the_hole's_images_already_included_eV": -0.04}}, {"line": "C 1s", "atom": "C2", "which_is": "C in HNMe2, bonded to 3 H and N", "atoms_like_it_with_itself": 2, "bond_lengths_ang": {"H": [1.09, 1.09, 1.09], "N": [1.48]}, "height_over_the_clean_face's_outermost_heavy_atom_ang": 3.0, "binding_energy_eV": {"r²SCAN": 285.38, "RPBE": 285.4, "PBEsol": 285.29}, "shifts": [{"from": "free HNMe2's C bonded to 3 H and N", "eV": {"r²SCAN": -0.46, "RPBE": -0.6, "PBEsol": -0.48}, "initial-state_part_in_r²SCAN_eV": 2.02, "final-state_part_in_r²SCAN_eV": -2.48}], "in_r²SCAN": {"bader_charge_without_and_with_the_hole_e": [0.3, -0.81], "species'_gain_of_bader_electrons_with_the_hole": 0.39, "correction_for_the_hole's_images_already_included_eV": -0.08}}, {"line": "Ir 4f7/2", "atom": "Ir3", "which_is": "surface Ir bonded to 9 Ir, and to N of the species", "atoms_like_it_with_itself": 1, "bond_lengths_ang": {"Ir": "2.73 to 2.75", "species N": [2.18]}, "height_over_the_clean_face's_outermost_heavy_atom_ang": 0.1, "binding_energy_eV": {"r²SCAN": 60.7, "RPBE": 60.68, "PBEsol": 60.69}, "shifts": [{"from": "the substrate's own line", "eV": {"r²SCAN": -0.11, "RPBE": -0.13, "PBEsol": -0.12}, "initial-state_part_in_r²SCAN_eV": -0.21, "final-state_part_in_r²SCAN_eV": 0.1}], "in_r²SCAN": {"bader_charge_without_and_with_the_hole_e": [0.11, -0.05], "correction_for_the_hole's_images_already_included_eV": 0.0}}], "agreement_of_the_functionals": {"shifts_whose_sign_they_agree_on": 3, "shifts_whose_sign_they_disagree_on": 0, "their_mean_span": "0.11 eV, or 29% of the shifts' mean size"}, "clean_face's_top_atoms'_binding_energies_in_r²SCAN_eV": ["Ir bonded to 9 Ir, 0.0 Å deep: 60.34", "Ir bonded to 12 Ir, 2.2 Å deep: 60.96"], "structure": {"about": "In Å, with z along the outward normal. The atoms with lines are numbered, and the rest of the species and the slab's nearest atoms follow.", "cell_ang": [[10.844, 0.0, 0.0], [-5.422, 9.391, 0.0], [0.0, 0.0, 21.0]], "atoms": ["N1 0.00 0.00 0.00", "C2 -0.09 -1.31 0.67", "Ir3 0.11 -0.06 -2.18", "C 1.02 0.83 0.67", "H 1.01 1.84 0.25", "H 0.81 0.88 1.75", "H 2.00 0.39 0.51", "H -0.90 0.47 0.10", "H -0.93 -1.88 0.25", "H -0.24 -1.17 1.75", "H 0.83 -1.86 0.50", "Ir -1.27 -2.41 -2.30", "Ir 1.46 2.31 -2.30", "Ir 1.47 -2.42 -2.30", "Ir 2.84 -0.06 -2.30", "Ir 0.10 -1.61 -4.44", "Ir 1.45 0.72 -4.44", "Ir -1.26 2.32 -2.29", "Ir -2.63 -0.06 -2.29", "Ir -1.24 0.72 -4.44"]}, "run_times": ["the ground state of a slab in VASP, in PBEsol and then RPBE and then r²SCAN (74 atoms): 2,319 s on 16 vCPUs (Intel Xeon).", "a core hole of a slab in VASP, in PBEsol and then RPBE and then r²SCAN, 3 runs (74 atoms): 1,553 to 3,681 s each on 16 vCPUs (AMD EPYC, Intel Xeon)."]}